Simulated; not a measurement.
{"formula": "Sc3TiCo4", "space_group": "P4/mmm", "property": "Bader charges", "method": {"name": "r²SCAN, with Bader's analysis of the density", "program": "our DFT code", "known_error": "In our tests on over 100 crystals, our DFT code's and VASP's mean charges of an element differed by 0.01 e in the median, and by about 0.3 e at most, in perchlorates, where our DFT code's match a calculation with all the electrons."}, "notes": ["Sites are numbered by element in the order of the structure's list, and are given only where an element's atoms differ by 0.05 e or more.", "A Bader charge is not an oxidation state: in a salt it's usually smaller, and in an alloy it also counts how the atoms share the space.", "Our own script averages the atoms' charges, and gives any maximum of the density on a bond between two like atoms of a non-metal or metalloid to those atoms.", "Electrons between the atoms, as in an electride, count as an atom's unless the density has a maximum there.", "The remaining notes are on the crystal's structure and ground state.", "r²SCAN puts the magnetic metals Cr, Fe and Co too low in energy beside many of their compounds, so one that has been made can seem unstable, most of all where that element is among its competing phases.", "r²SCAN can give a metal moments that are too large, or that the real one lacks, and can choose the wrong order."], "structure": {"cell": {"a": 3.09, "c": 12.489}, "sites": [["Sc", "1a", 0, 0, 0], ["Sc", "2g", 0, 0, 0.2527], ["Ti", "1b", 0, 0, 0.5], ["Co", "2h", 0.5, 0.5, 0.1285], ["Co", "2h", 0.5, 0.5, 0.389]], "relaxed_in": "r²SCAN", "starting_structure": "a calculated one from the Alexandria database"}, "values": {"mean_charges_e": {"Sc": 1.43, "Ti": 1.3, "Co": -1.4}, "charges_of_unlike_sites_e": {"Co1": -1.46, "Co2": -1.33}, "mean_basin_volumes_Å3": {"Sc": 10.6, "Ti": 10.3, "Co": 19.3}}, "ground_state": {"method": "r²SCAN", "program": "our DFT code", "energy_above_hull_meV_per_atom": 3, "magnetic_order": "ferrimagnetic"}, "run_times": {"this_property": ["Our DFT code, r²SCAN single point with Bader charges (8 atoms, 726 k-points, spin-polarised): 83 s on 4 vCPUs (AMD EPYC)."]}}